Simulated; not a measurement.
{"formula": "Mg3Rh2Si3", "space_group": "Pnma", "property": "Bader charges", "method": {"name": "r²SCAN, with Bader's analysis of the density", "program": "our DFT code", "known_error": "In our tests on over 100 crystals, our DFT code's and VASP's mean charges of an element differed by 0.01 e in the median, and by about 0.3 e at most, in perchlorates, where our DFT code's match a calculation with all the electrons."}, "notes": ["Sites are numbered by element in the order of the structure's list, and are given only where an element's atoms differ by 0.05 e or more.", "A Bader charge is not an oxidation state: in a salt it's usually smaller, and in an alloy it also counts how the atoms share the space.", "Our own script averages the atoms' charges, and gives any maximum of the density on a bond between two like atoms of a non-metal or metalloid to those atoms.", "Electrons between the atoms, as in an electride, count as an atom's unless the density has a maximum there."], "caution": "The crystal's structure or ground state is in some doubt; see the notes after the results.", "values": {"mean_charges_e": {"Mg": 1.6, "Rh": -2.12, "Si": -0.19}, "charges_of_unlike_sites_e": {"Si1": -1.16, "Si2": 0.3}, "mean_basin_volumes_Å3": {"Mg": 6.2, "Rh": 26.6, "Si": 20.4}}, "structure": {"cell": {"a": 7.1, "b": 14.474, "c": 5.176}, "sites": [["Mg", "4c", 0.1891, 0.25, 0.1144], ["Mg", "8d", 0.029, 0.1186, 0.606], ["Rh", "8d", 0.114, 0.608, 0.8937], ["Si", "4c", 0.3404, 0.25, 0.6192], ["Si", "8d", 0.1793, 0.0326, 0.1107]], "relaxed_in": "r²SCAN", "starting_structure": "a calculated one from the Alexandria database"}, "ground_state": {"method": "r²SCAN", "program": "our DFT code", "energy_above_hull_meV_per_atom": 86, "magnetic_order": "none"}, "notes_on_the_results": {"notes": ["The remaining notes are on the crystal's structure and ground state.", "Started from a learned potential's guess instead, DFT relaxes the crystal into another form, with space group Pnma and 16.78 Å³ per atom, which is 11 meV per atom lower, and which the energy above the hull doesn't count."]}, "run_times": {"this_property": ["Our DFT code, r²SCAN single point with Bader charges (32 atoms, 180 k-points): 43 s on 16 vCPUs (Intel Xeon)."]}}